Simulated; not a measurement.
{"formula": "K7(P6O18)(NO3)·H2O", "space_group": "P1", "property": "Bader charges", "method": {"name": "r²SCAN, with Bader's analysis of the density", "program": "our DFT code", "known_error": "In our tests on over 100 crystals, our DFT code's and VASP's mean charges of an element differed by 0.01 e in the median, and by about 0.3 e at most, in perchlorates, where our DFT code's match a calculation with all the electrons."}, "notes": ["Sites are numbered by element in the order of the structure's list, and are given only where an element's atoms differ by 0.05 e or more.", "A Bader charge is not an oxidation state: in a salt it's usually smaller, and in an alloy it also counts how the atoms share the space.", "Our own script averages the atoms' charges, and gives any maximum of the density on a bond between two like atoms of a non-metal or metalloid to those atoms.", "The remaining notes are on the crystal's structure and ground state.", "The gap in r²SCAN is typically 20 to 30% too narrow, by our tests."], "values": {"mean_charges_e": {"K": 0.89, "P": 3.84, "N": 0.89, "H": 0.62, "O": -1.43}, "charges_of_unlike_sites_e": {"O1": -1.56, "O2": -1.56, "O3": -1.61, "O4": -1.56, "O5": -1.56, "O6": -0.57, "O7": -1.61, "O8": -0.58, "O9": -1.62, "O10": -1.61, "O11": -1.61, "O12": -1.57, "O13": -1.56, "O14": -1.61, "O15": -1.56, "O16": -1.57, "O17": -1.56, "O18": -1.26, "O19": -1.56, "O20": -1.56, "O21": -0.62, "O22": -1.56}, "mean_basin_volumes_Å3": {"K": 20.3, "P": 3.0, "N": 5.6, "H": 1.9, "O": 17.5}}, "structure": {"cell": {"a": 6.528, "b": 9.693, "c": 9.736, "alpha": 75.78, "beta": 73.18, "gamma": 73.64}, "sites": [["K", "1a", 0, 0, 0], ["K", "1a", 0.0392, 0.605, 0.3833], ["K", "1a", 0.5325, 0.2915, 0.2764], ["K", "1a", 0.5677, 0.9016, 0.6722], ["K", "1a", 0.6001, 0.7415, 0.1142], ["K", "1a", 0.7806, 0.4559, 0.8372], ["K", "1a", 0.9422, 0.1798, 0.5723], ["P", "1a", 0.1019, 0.3104, 0.1317], ["P", "1a", 0.1059, 0.754, 0.744], ["P", "1a", 0.2102, 0.5918, 0.0165], ["P", "1a", 0.349, 0.3139, 0.651], ["P", "1a", 0.4636, 0.1523, 0.9228], ["P", "1a", 0.4681, 0.5939, 0.5358], ["N", "1a", 0.1107, 0.9456, 0.3624], ["H", "1a", 0.5111, 0.9724, 0.2898], ["H", "1a", 0.7475, 0.9447, 0.3117], ["O", "1a", 0.0385, 0.7038, 0.0924], ["O", "1a", 0.0936, 0.3362, 0.2779], ["O", "1a", 0.0982, 0.4627, 0.0163], ["O", "1a", 0.1258, 0.9073, 0.723], ["O", "1a", 0.134, 0.3806, 0.6115], ["O", "1a", 0.1745, 0.8724, 0.2633], ["O", "1a", 0.2235, 0.6891, 0.5945], ["O", "1a", 0.2382, 1.0031, 0.3915], ["O", "1a", 0.2734, 0.6533, 0.8442], ["O", "1a", 0.2939, 0.2504, 0.8229], ["O", "1a", 0.3473, 0.2165, 0.0721], ["O", "1a", 0.4222, 0.5304, 0.0616], ["O", "1a", 0.4473, 0.998, 0.9448], ["O", "1a", 0.4712, 0.439, 0.648], ["O", "1a", 0.4774, 0.5711, 0.3882], ["O", "1a", 0.5105, 0.2001, 0.5711], ["O", "1a", 0.6358, 0.6553, 0.5612], ["O", "1a", 0.6656, 0.9614, 0.2379], ["O", "1a", 0.6817, 0.1904, 0.8639], ["O", "1a", 0.8861, 0.7182, 0.8002], ["O", "1a", 0.9134, 0.9631, 0.435], ["O", "1a", 0.9356, 0.2458, 0.1094]], "relaxed_in": "r²SCAN", "starting_structure": "a measured one from the Crystallography Open Database"}, "ground_state": {"method": "r²SCAN", "program": "our DFT code", "energy_above_hull_meV_per_atom": 12, "magnetic_order": "none"}, "run_times": {"this_property": ["Our DFT code, r²SCAN single point with Bader charges (38 atoms, 90 k-points): 66 s on 16 vCPUs (AMD EPYC)."]}}